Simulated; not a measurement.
{"formula": "C8H24Br3N4O4Pd", "space_group": "C2", "property": "plasma frequency and Fermi velocity", "method": {"name": "r²SCAN+rVV10", "program": "The DFT code and BoltzTraP2 26.3.1", "known_error": "In our tests on 28 metals, its plasma frequencies missed the measured ones by 13% in the median and were mostly too high, most of all in the magnets Fe and FeSn, at 1.7 and 2.6 times the measured."}, "caution": "Some of these results are doubtful; see the notes after them.", "values": {"plasma_frequency_eV": null, "rms_fermi_velocity_1e5_m_per_s": null, "resistivity_times_mean_free_path_1e-16_ohm_m2": null}, "structure": {"cell": {"a": 21.85, "b": 5.157, "c": 7.386, "beta": 99.66}, "sites": [["N", "4c", 0.0707, 0, 0.8475], ["N", "4c", 0.0726, 0.9992, 0.2176], ["H", "4c", 0.0635, 0.1341, 0.7432], ["H", "4c", 0.0658, 0.8671, 0.3164], ["H", "4c", 0.072, 0.8204, 0.7883], ["H", "4c", 0.0753, 0.1796, 0.2776], ["H", "4c", 0.1322, 0.7213, 0.1374], ["H", "4c", 0.1346, 0.2689, 0.9819], ["H", "4c", 0.1626, 0.624, 0.7593], ["H", "4c", 0.1801, 0.041, 0.7361], ["H", "4c", 0.1842, 0.9212, 0.427], ["H", "4c", 0.1703, 0.3497, 0.392], ["H", "4c", 0.2287, 0.0317, 0.9529], ["H", "4c", 0.2296, 0.9294, 0.2508], ["Pd", "2a", 0, 1.0001, 0], ["C", "4c", 0.1315, 0.0581, 0.9665], ["C", "4c", 0.1318, 0.9322, 0.153], ["C", "4c", 0.1849, 0.9613, 0.8754], ["C", "4c", 0.1882, 1.0097, 0.2945], ["O", "4c", 0.1869, 0.6865, 0.8739], ["O", "4c", 0.1966, 0.2817, 0.3091], ["Br", "2a", 0, 0.4999, 0], ["Br", "4c", 0.0877, 0.4935, 0.5325]], "relaxed_in": "r²SCAN+rVV10", "starting_structure": "a measured one from the Crystallography Open Database"}, "ground_state": {"method": "r²SCAN+rVV10", "program": "dft", "energy_above_hull_meV_per_atom": 160, "magnetic_order": "none"}, "notes_on_the_results": {"notes": ["BoltzTraP2 interpolated the bands from 432 irreducible k-points. The sums over the Fermi surface are at 300 K, without spin–orbit coupling. The plasma frequency is Drude's, unscreened. All electrons are taken to have one mean free path λ, which isn't calculated. Correlations that make electrons heavier are left out. The figures below failed a check, so they are only a guide, and aren't given as values.", "The plasma frequency is 3.38 eV along b, 0.04 along c and 0.01 normal to the bc plane, with a root mean square of 1.95. The root-mean-square velocity is 12.0 × 10⁵ m/s. On their own k-mesh, these sums have 0.009 states per eV and atom at the Fermi level.", "The resistivity times λ is 51.3 × 10⁻¹⁶ Ω m² along b, over 100000 along c and over 100000 normal to the bc plane, with a harmonic mean of 154. A product of over 999 isn't given as a value, since it is only rough, and the k-mesh's noise can make it far too low.", "With under 0.02 states per eV and atom at the Fermi level the sums are unsure, since the k-meshes may miss or misjudge such small pockets of carriers.", "A plasma frequency under 0.2 eV may be mostly the k-mesh's noise.", "The remaining notes are on the crystal's structure and ground state.", "The ground state's Fermi level lies about 1.7 eV below a gap of about 2.5 eV, with 3 holes between them for every 44 atoms."]}, "run_times": {"this_property": ["r²SCAN+rVV10 single point with band energies, 5 runs (44 atoms, 120 k-points): from 35 s (bands at 58 k-points) to 94 s (bands at 432 k-points) on 16 vCPUs (AMD EPYC), summing to 5.3 min.", "BoltzTraP2, band interpolation and Boltzmann transport, 3 runs (44 atoms, 1 band): from 2 s (432 irreducible k-points) to 3 s (162 irreducible k-points) on 4 vCPUs (AMD EPYC), summing to 8 s.", "Together these used 85 vCPU-minutes."]}}